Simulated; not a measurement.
{"formula": "Sr6Ni5O15", "space_group": "R32", "property": "pair of antisites", "of": {"defect": "Ni and Sr on each other's sites", "charge": 0}, "method": {"name": "r²SCAN+U (U = 2.4 eV on Ni) supercell, relaxed in a fixed cell", "program": "dft", "known_error": "It wasn't checked against measurement; in our tests larger cells changed it by up to 0.52 eV, and may change it by more where the two atoms aren't neighbours or leave their sites."}, "notes": ["Only the neutral defect was calculated, though in a crystal with a gap a charged one may cost less.", "An element's sites are numbered in the order in which the structure lists them.", "The remaining notes are on the crystal's structure and ground state.", "In our tests on oxides of divalent Mn or Ni, the gap in r²SCAN with a U was mostly too narrow, by up to 1.8 eV.", "r²SCAN+U can choose the wrong magnetic order, or give one to a crystal that really has none."], "caution": "Some of these results are doubtful; see the notes after them.", "structure": {"cell": {"a": 9.435, "c": 12.535}, "sites": [["Sr", "9d", 0.3534, 0, 0], ["Sr", "9e", 0.6648, 0, 0.5], ["Ni", "3a", 0, 0, 0], ["Ni", "6c", 0, 0, 0.2091], ["Ni", "6c", 0, 0, 0.4046], ["O", "9e", 0.1507, 0, 0.5], ["O", "18f", 0.0101, 0.8508, 0.6872], ["O", "18f", 0.0193, 0.1643, 0.1232]], "relaxed_in": "r²SCAN+U (U = 2.4 eV on Ni)", "starting_structure": "a guess, made by putting other elements into another crystal's structure, and relaxing or resizing it with learned potentials"}, "values": {"energy_to_exchange_two_nearby_atoms_eV": null}, "ground_state": {"method": "r²SCAN+U", "program": "dft", "energy_above_hull_meV_per_atom": 9, "magnetic_order": "ferromagnetic", "kind_of_order_is_decided_in_this_method": false}, "notes_on_the_results": {"notes": ["Those differ slightly, which adds to the error of any difference between the runs, and can by itself fail a check.", "Its energy isn't settled. Of the 40 atoms over 5.1 Å away, it moves 1 by more than the 0.5 Å that is allowed. The largest such move is O's 0.63 Å, so the supercell may be too small for it, or the crystal unstable. It changes the moments of atoms over 5.1 Å away by up to 0.8 μB, so the supercell has left the crystal's magnetic state. It changes how the orbitals are filled over 5.1 Å away, so the supercell has left the crystal's state. In a supercell of 104 atoms that repeats every 11.7 Å, the calculation gave 2.11 eV for the exchange of Ni2–Sr2 (3.18 Å). Relaxed again without the swap, the supercell stays 0.14 eV above the undistorted crystal, so the swap is set against the undistorted one, with only 0.05 eV taken off for that. The cell's net moment changed by −2.00 μB. A lone swap's energy in this crystal may be very different, so nothing here counts as a value. A learned potential (PET-OMat) gave DFT its first guess.", "The remaining notes are on the crystal's structure and ground state.", "The magnetic order is undecided, since the lowest states are too close to rank with confidence.", "The gap depends on the order: in r²SCAN+U and on the same k-points, another state, with opposed spins and no net moment, has a gap that is 0.07 eV wider."]}, "run_times": {"this_property": ["The learned potential PET-OMat, relaxations of a supercell with an antisite pair (104 atoms, 6 defect positions): 4.1 min on 16 vCPUs (AMD EPYC).", "r²SCAN+U relaxation in a fixed cell, 12 runs (104 atoms, 4 k-points, spin-polarised): from 3.0 min (8 steps) to 14 min (19 steps) on 16 vCPUs, summing to 86 min.", "r²SCAN+U single point (104 atoms, 4 k-points, spin-polarised): 5.8 min on 16 vCPUs (Intel Xeon).", "r²SCAN+U single point, 4 runs (104 atoms, spin-polarised): from 18 min to 30 min (both of those: 4 k-points) on 32 vCPUs (Intel Xeon), summing to 93 min.", "r²SCAN+U relaxation in a fixed cell, with its SCF unconverged (104 atoms, 4 k-points, spin-polarised): 15 min on 16 vCPUs (Intel Xeon).", "r²SCAN+U relaxation in a fixed cell (104 atoms, 4 k-points, spin-polarised, 5 steps): 58 min on 32 vCPUs (Intel Xeon).", "r²SCAN+U single point (26 atoms, 16 k-points, spin-polarised): 23 s on 4 vCPUs (Intel Xeon).", "r²SCAN+U single point, 8 runs (spin-polarised): from 24 s (26 atoms, 108 k-points) to 8.6 min (104 atoms, 3×3×3 k-mesh) on 16 vCPUs (Intel Xeon), summing to 24 min.", "Together these used 116 vCPU-hours.", "Its runs, timed or not, include those on the perfect crystal."]}}